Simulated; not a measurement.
{"formula": "Sb(N3)3", "space_group": "P-1", "property": "refractive index and optical absorption", "method": {"name": "r²SCAN+rVV10 by independent particles, moved to HSE06's gap, without excitons, local fields, phonons or spin–orbit coupling", "program": "dft", "known_error": "In our tests on three crystals of molecules or rare-gas atoms the refractive index was 6 to 9% too high, partly because their relaxed cells are denser than the measured ones."}, "notes": ["Local fields, which are strong in a molecule or a molecular ion, would lower the index most along its bonds, and can halve the birefringence. If p, d or f levels of Sb form a band edge, spin–orbit coupling mixes them, which can brighten a weak or forbidden transition, though not one that parity forbids, and can shrink the spread between polarisations.", "The onsets rest on HSE06's gap, which is too narrow in such crystals, and leave out excitons, which lower a real edge and so take back much of that error, or reverse it. In our two tests, that gap lay 0.3 and 0.4 eV above the measured edge of absorption.", "The remaining notes are on the crystal's structure and ground state.", "r²SCAN makes azides too stable beside N₂. So an azide can seem stable though the real one would release energy by giving off N₂.", "In a crystal of molecules, the gap in r²SCAN+rVV10 was typically 35 to 45% narrower than by G₀W₀ in our tests."], "caution": "Some of these results are doubtful; see the notes after them.", "structure": {"cell": {"a": 6.537, "b": 6.851, "c": 6.912, "alpha": 83.31, "beta": 66.86, "gamma": 83.92}, "sites": [["Sb", "2i", 0.1714, 0.4487, 0.187], ["N", "2i", 0.1195, 0.3912, 0.845], ["N", "2i", 0.1309, 0.6526, 0.4235], ["N", "2i", 0.1947, 0.8176, 0.3612], ["N", "2i", 0.2, 0.9128, 0.8061], ["N", "2i", 0.2558, 0.9715, 0.3065], ["N", "2i", 0.269, 0.3383, 0.6846], ["N", "2i", 0.2837, 0.7919, 0.8822], ["N", "2i", 0.3774, 0.6615, 0.959], ["N", "2i", 0.4094, 0.288, 0.5366]], "relaxed_in": "r²SCAN+rVV10", "starting_structure": "a measured one from the Crystallography Open Database"}, "values": {"refractive_index_at_long_wavelengths": 2.15, "electronic_permittivity": 4.61, "refractive_index_at_589_nm": 2.25, "refractive_index_at_589_nm_by_polarisation": {"at 33° from a": 2.02, "at 53° from c": 2.3, "at 24° from b": 2.42}, "birefringence_at_long_wavelengths": 0.366, "birefringence_at_589_nm": 0.4, "abbe_number": 15, "onset_of_direct_absorption_at_1_per_μm_eV": 3.93, "onset_above_band_gap_eV": 0.65, "onset_of_direct_absorption_at_10_per_μm_eV": 4.21, "direct_absorption_at_589_nm_per_μm": 0, "efficiency_of_an_ideal_solar_cell_0.5_μm_thick_by_direct_absorption_percent": 0.6}, "ground_state": {"method": "r²SCAN+rVV10", "program": "dft", "energy_above_hull_meV_per_atom": 613, "magnetic_order": "none"}, "notes_on_the_results": {"notes": ["Every transition is moved up by 0.65 eV, which makes the least direct gap 3.33 eV, as in HSE06. The band gap in HSE06 is 3.28 eV, and without phonons nothing is absorbed between the two.", "The transition across r²SCAN+rVV10's least direct gap, at Γ, is forbidden or nearly so: its Kane energy 2|p|²/m is under 0.01 eV. The first transition at that point whose mean Kane energy is 1 eV or more lies 1.11 eV higher.", "Direct absorption that is under 1 per μm, but can still matter in a thick piece, begins at the least direct gap of 3.33 eV.", "Some polarisation reaches 1 per μm at 3.62 eV, and at 4.00 eV all of them do, a spread of 0.38 eV. The first polarisation lies at 45° from a and the last at 37° from b, 61° apart. In between, the strongest absorption falls back to 1.5 per μm, at 3.89 eV.", "Up to 10 eV, the mean ε₂, smoothed by 0.1 eV, has peaks of 9.4 at 5.3 eV and 7.9 at 6.8 eV.", "Spin–orbit coupling, which is left out, narrows the least direct gap by 0.05 eV, and may move the onsets by as much."]}, "run_times": {"this_property": ["HSE06 single point with band energies (20 atoms, 36 k-points, bands at 4 k-points): 16 s on 16 vCPUs (AMD EPYC).", "r²SCAN+rVV10 single point with independent-particle optics (20 atoms, 64 k-points, 121 bands, k·p interpolation between the k-points): 28 s on 16 vCPUs (AMD EPYC).", "r²SCAN+rVV10 single point with independent-particle optics (20 atoms, 64 k-points, 1 k-point for the optics, 32 empty bands): 15 s on 16 vCPUs (AMD EPYC).", "Together these used 16 vCPU-minutes."]}}